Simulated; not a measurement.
{"formula": "BaCu2Sn2", "space_group": "P4/nmm", "property": "relaxed structure and formation energy", "method": {"name": "r²SCAN", "program": "dft", "known_error": "On alloys and other crystals with few anions or none in our tests, it missed measured formation enthalpies by 0.05 eV per atom and volumes by 1.5% on average. Its competing phases and elements may have used any of our builds. Put on one zero, their energies agreed within 0.13 meV per atom in nine of ten, but about one magnetic run in fifty ended in another state."}, "notes": ["A learned potential took the relaxation's first steps, and DFT finished it. No distortion of lower symmetry was looked for, except any that an order of spins or orbitals brings, so the crystal may be unstable against one.", "The values with spin–orbit coupling rest on a further run, with no atom moved. All the others leave it out.", "The hull is built from a list of measured and predicted phases of these elements, in the same method. Most of those were relaxed by a learned potential and then loosely by DFT, which in a few left the potential's cell as it was.", "In our tests the cohesive energies of 22 transition metals missed by 0.4 eV per atom on average, and a compound carries its elements' errors in proportion.", "The states at the Fermi level are averaged over about 0.1 eV.", "A label such as Cu1 counts that element's sites, in the structure's order.", "The formation energy is relative to bcc Ba, fcc Cu and grey Sn.", "r²SCAN puts grey tin, the reference for Sn, about 0.1 eV per atom too far below white tin, the metal (against the real difference in Mehl et al., arXiv:2010.07168). So a metal's formation energy can be about 0.1 eV too high for each Sn atom, as our fit to measured intermetallics also finds, with a wide scatter. That changes its energy above the hull only where elemental Sn is a competing phase."], "structure": {"origin_choice": 2, "cell": {"a": 4.64, "c": 10.922}, "sites": [["Ba", "2c", 0.25, 0.25, 0.2422], ["Cu", "2a", 0.75, 0.25, 0], ["Cu", "2c", 0.25, 0.25, 0.6313], ["Sn", "2b", 0.75, 0.25, 0.5], ["Sn", "2c", 0.25, 0.25, 0.8813]], "relaxed_in": "r²SCAN", "before_relaxation": {"source": "a calculated one from the Open Quantum Materials Database", "space_group": "P4/nmm", "origin_choice": 2, "cell": {"a": 4.678, "c": 10.959}, "sites": [["Ba", "2c", 0.25, 0.25, 0.2414], ["Cu", "2a", 0.75, 0.25, 0], ["Cu", "2c", 0.25, 0.25, 0.6309], ["Sn", "2b", 0.75, 0.25, 0.5], ["Sn", "2c", 0.25, 0.25, 0.8796]]}}, "values": {"formation_energy_eV_per_atom": -0.352, "energy_above_hull_meV_per_atom": 65, "cohesive_energy_eV_per_atom": 3.62, "band_gap_eV": 0.0, "states_at_fermi_level_per_eV_per_atom": 0.44, "unenhanced_sommerfeld_coefficient_mJ_per_K2_per_mol_of_atoms": 1.03, "density_g_per_cm3": 7.09, "volume_Å3_per_atom": 23.52, "magnetic_order": "none", "formation_energy_with_spin_orbit_eV_per_atom": -0.352, "band_gap_with_spin_orbit_eV": 0.0, "states_at_fermi_level_with_spin_orbit_per_eV_per_atom": 0.43, "dimensions_of_bonding": 3, "is_polar": false, "nearest_neighbours_Å": {"Cu–Sn": 2.66, "Ba–Cu": 3.52}, "neighbours": {"Ba": "8 Cu (4 at 3.52 and 4 at 3.56 Å) and 8 Sn (4 at 3.55 and 4 at 3.65 Å) [1 more Sn at 3.94 Å]", "Cu1": "4 Sn at 2.66 Å, 4 Cu at 3.28 Å and 4 Ba at 3.52 Å", "Cu2": "5 Sn at 2.73 Å and 4 Ba at 3.56 Å", "Sn1": "4 Cu at 2.73 Å, 4 Sn at 3.28 Å and 4 Ba at 3.65 Å [distorted cuboctahedron]", "Sn2": "5 Cu (4 at 2.66 and 1 at 2.73 Å) and 4 Ba at 3.55 Å [1 more Ba at 3.94 Å]"}, "lowest_mixture_of_other_formulas": [{"formula": "BaSn2", "space_group": "P-3m1", "share_of_atoms": 0.6, "formation_energy_eV_per_atom": -0.696, "structure_is_from": "the Materials Project"}, {"formula": "Cu", "share_of_atoms": 0.4}], "energy_above_that_mixture_meV_per_atom": 65}, "notes_on_the_results": {"notes": ["Another structure of this formula, one built by analogy with a form of SrCu₂Sn₂, in space group C2/m, lies 30 meV per atom below the crystal. That structure has a formation energy of −0.382 eV per atom and 24.3 Å³ per atom, and is listed with 5 atoms in its primitive cell. On its own mesh of k-points, that structure's gap is zero in r²SCAN.", "The relaxed crystal is itself among the listed phases, one built by analogy with a form of BaAu₂Sn₂.", "No lower state came from starting with parallel spins."]}, "run_times": {"relaxation_and_ground_state": ["The learned potential PET-MAD, first guess at the structure, which DFT may not use (10 atoms): 10 s on 4 vCPUs (AMD EPYC).", "r²SCAN single point, 5 runs (10 atoms): from 13 s (128 k-points, light settings) to 30 s (128 k-points, spin-polarised, light settings) on 4 vCPUs (Intel Xeon), summing to 1.9 min.", "r²SCAN relaxation (10 atoms, 192 k-points, 4 steps): 11 s on 16 vCPUs (Intel Xeon).", "r²SCAN single point with band energies (10 atoms, 196 k-points, bands at 111 k-points): 13 s on 16 vCPUs (Intel Xeon).", "r²SCAN single point with density of states (10 atoms, 147 k-points, 1,176-point k-mesh for the density of states): 6 s on 16 vCPUs (AMD EPYC).", "r²SCAN+SOC single point with density of states (10 atoms, 147 k-points, 1,176-point k-mesh for the density of states): 49 s on 16 vCPUs (Intel Xeon).", "Together these used 29 vCPU-minutes."]}}